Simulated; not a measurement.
{"formula": "BaTiO3", "space_group": "R3m", "property": "point defect", "of": {"defect": "interstitial Cr"}, "method": {"name": "DD-RSH-CAM supercell at one k-point, with the atoms relaxed from where r²SCAN left them after a search in PBEsol, and corrected for its size, with r²SCAN's changes of energy in a larger supercell of 130 atoms", "program": "VASP 6.6.1, with our DFT code for the band gap and the permittivities, and pydefect 0.10.1 for the correction", "known_error": "Only four levels of V to Ni in semiconductors were checked, which were 0.5 eV from measured ones on average and up to 1.2; those tests had no larger supercell and no relaxation in the hybrid. This method failed a later check on impurities of many sorts, though it would have passed without the cases in Ge. It missed 6 of 24 measured levels, and we allowed at most a fifth. With each missed one put at a band edge, it was off by 19% of the gap on average, and a guess of mid-gap by 28%. That leaves out 82 more, which it hadn't settled or hadn't been run for. Of the 17 in hosts other than Ge it missed 3, and was off by 14%, against that guess's 25%."}, "notes": ["Charges from +6 to +2 were calculated, in a supercell of 60 atoms whose images lie 9.8 Å apart. There, at one mean-value k-point, away from Γ, VASP relaxed 37 defect structures with PBEsol, and then, with r²SCAN, the best at each charge that the defect held. A relaxation stops, often at its first step in the second functional, once it is predicted to gain under 4 meV more in the first or 8 meV in the second, and that gain is counted. One that runs out of steps may have up to 50 meV left. The size correction (after Kumagai and Oba) uses a static permittivity of 24 to 46 by axis.", "Only its likeliest places were calculated, so a lower one may have been missed. Only the nearest neighbours are listed, so longer bonds may be left out.", "The remaining notes are on the crystal's structure and ground state.", "The gap in r²SCAN is typically 20 to 30% too narrow, by our tests."], "caution": "Some of these results are doubtful; see the notes after them.", "structure": {"cell": {"a": 5.68, "c": 6.994}, "sites": [["Ba", "3a", 0, 0, 0], ["Ti", "3a", 0, 0, 0.4865], ["O", "9b", 0.1635, 0.8365, 0.3496]], "relaxed_in": "r²SCAN", "starting_structure": "a measured one from the Crystallography Open Database"}, "values": {"host_band_gap_eV": 5.22, "stable_charges": null, "transition_levels": [{"charges": "+5/+4", "above_valence_band_eV": 0.51, "below_conduction_band_eV": 4.71}, {"charges": "+4/+3", "above_valence_band_eV": 0.69, "below_conduction_band_eV": 4.53}, {"charges": "+3/+2", "above_valence_band_eV": 2.08, "below_conduction_band_eV": 3.14}, {"charges": "+2/+1", "above_valence_band_eV": null, "below_conduction_band_eV": null}, {"charges": "+1/0", "above_valence_band_eV": null, "below_conduction_band_eV": null}], "capture_of_a_carrier": {"charge_before": 3, "captures": "electron", "zero_phonon_line_eV": 3.14, "relaxation_energy_eV": 1.02, "mean_phonon_energy_meV": 80, "huang_rhys_factor": 12.9, "classical_barrier_to_nonradiative_capture_eV": 1.1, "emission_peak_if_radiative_eV": 2.12, "emission_width_at_300_K_eV": 0.7}}, "ground_state": {"method": "r²SCAN", "program": "our DFT code", "energy_above_hull_meV_per_atom": 0, "magnetic_order": "none"}, "notes_on_the_results": {"notes": ["VASP then relaxed the perfect cell and five of the defect's structures in DD-RSH-CAM, on the same lattice. The perfect cell's atoms moved by up to 0.03 Å, which gained 0.18 eV, and the defect's structures were given the same moves beforehand. The valence-band top is the perfect cell's highest level, moved by r²SCAN's step from its k-point to the true top. The gap of 5.22 eV is DD-RSH-CAM's by our DFT code on r²SCAN's structure, plus the 0.26 eV by which relaxing widened it at the cell's k-point. DD-RSH-CAM's share of exact exchange falls from 100% at short range to 19% at long range, which is the inverse of the crystal's electronic permittivity, and is half way between at 0.3 Å. Where a band edge is made of d levels whose shell isn't full, DD-RSH-CAM's gap can be far too wide: by 1 to 3 eV in the monoxides from MnO to NiO (Liu et al., 2020, J. Phys.: Condens. Matter 32, 015502). In our tests it is 0.7 eV too wide in TiO₂, whose shell is empty, and in LiCoO₂, whose cobalt has no moment, it is 6.5 eV where HSE06 gives 4.2.", "With r²SCAN, VASP also relaxed the states that are stable or nearly so in a larger supercell, of 130 atoms whose images lie 12.7 Å apart, and corrected them likewise. That changed their energies by −0.02 eV at +6, +0.06 eV at +5, +0.27 eV at +4, +0.18 eV at +3 and −0.01 eV at +2. DD-RSH-CAM wasn't run in that cell, and its energies at those charges are given the same changes. A still larger cell might move a level by up to as much again, either way.", "As the Fermi level rises through the gap, the defect's charge seems to go from +5 to +4, then +3, then +2, then +1, then 0. (+5/+4) lies 0.51 eV above the valence-band top and 4.71 eV below the conduction-band bottom. (+4/+3) lies 0.69 eV above the valence-band top and 4.53 eV below the conduction-band bottom. (+3/+2) lies 2.08 eV above the valence-band top and 3.14 eV below the conduction-band bottom. (+2/+1) isn't settled: at a charge of +1, a further electron may well be held like the one before it, but this method can't show by how much. (+1/0) isn't settled: at a charge of +1, a further electron may well be held like the one before it, but this method can't show by how much. It isn't known whether the defect can turn negative.", "Counting from the valence-band top, the study from r²SCAN's energies, in HSE06's gap of 4.0 eV, has (+6/+5) at 0.54 eV; (+5/+4) at 0.88 eV; (+4/+3) at 1.06 eV; (+3/+2) at 1.68 eV; (+2/+1) not settled; (+1/0) not settled. That puts (+6/+5) 3.42 eV, (+5/+4) 3.08 eV, (+4/+3) 2.90 eV and (+3/+2) 2.28 eV below HSE06's conduction-band bottom. Not all of that study's levels are settled.", "At a charge of +4, with two unpaired electrons and 90% of the atoms' spin on one Cr, it has 4 O at 1.77 to 1.80 Å. At a charge of +3, with three unpaired electrons and 92% of the atoms' spin on one Cr, it has 4 O at 1.84 to 1.89 Å. At a charge of +5, with one unpaired electron and 75% of the atoms' spin on one Cr, it has 5 O at 1.58 to 1.86 Å, and 5 O atoms have moved 0.7 to 0.8 Å off their sites. At a charge of +2, with four unpaired electrons and 93% of the atoms' spin on one Cr, it has 4 O at 1.95 Å.", "The defect's own relaxation in DD-RSH-CAM gained 0.73 eV at +6, 0.52 eV at +5, 0.11 eV at +4, 0.11 eV at +3 and 0.06 eV at +2.", "At a charge of +3 the defect can capture an electron from the conduction-band bottom, which frees 3.14 eV. The atoms then move, by 1.5 amu^½ Å in mass-weighted distance, and give 1.02 eV to phonons, so the emission peaks at 2.12 eV. Of that relaxation, 0.30 eV is the correction for the cell's size, mostly for the ions' polarisation beyond it. The motion and its forces are only those within the cell. By the forces that set off that motion, the phonons' mean energy is 80 meV, and so the Huang–Rhys factor is 13. That makes the band 0.67 eV wide at half its height in the cold, and 0.70 eV at 300 K. The two states' parabolas cross 1.1 eV up, which is the classical barrier to capture without light. Any error in DD-RSH-CAM's gap passes into these energies. Stiff modes rule the phonons' mean energy, so the Huang–Rhys factor is a lower bound. This isn't the light of a transition within Cr's own d or f shells, which wasn't calculated. This hybrid's light wasn't checked against measurement.", "Where Cr has a partly filled d or f shell, its levels are less sure, since its starting structures and spins come from semilocal functionals, and a hybrid too can misplace such a shell. At a charge of +5 the correction for the cell's size is 2.2 eV. It takes the charge as a point, and hasn't been tested here at so high a charge, so what rests on that state is less sure than usual.", "The charge +4 is stable by only 0.09 eV, which is within this method's error, so it may not be stable at all.", "This defect has no settled list of stable charges in HSE06 or DD-RSH-CAM, so the functionals aren't compared on those, or on whether it has donor or acceptor levels. Of the levels that can be compared, (+4/+3) differs most: r²SCAN and DD-RSH-CAM put it 27% and 13% of the way up their gaps, and differ by 14% of the gap. Levels that aren't settled in r²SCAN, HSE06 or DD-RSH-CAM are left out of this comparison, and the functionals may differ more on those. These results aren't independent: each hybrid starts from r²SCAN's structures and spins and tries no other charge, and r²SCAN takes HSE06's band edges.", "Across a series of dopants between the atoms in this crystal, r²SCAN, HSE06 and DD-RSH-CAM mostly agree on the trend of the levels that all three give as values. Among 6 dopants, 28 pairs of those levels have the same charges and lie at least 5% of the gap apart in some functional, and all three put 23 of these pairs in the same order. That leaves out any level that one of them doesn't settle, on which they may agree less. On whether a dopant can turn positive, negative, both or neither anywhere in the gap, they agree for 5 of the 5 whose stable charges all three give."]}, "run_times": {"this_property": ["Our DFT code, r²SCAN DFPT permittivity and Born charges with their ground state (5 atoms, 128 k-points, further k-points of its own for the field's response): 5 s on 4 vCPUs (AMD EPYC).", "Our DFT code, RPA@r²SCAN dielectric matrix at one q-point with its ground state (5 atoms, 2×2×2 k-mesh, 585 empty bands, 150 eV screening cutoff): 3 s on 4 vCPUs (AMD EPYC).", "Our DFT code, DD-RSH-CAM single point (5 atoms, 128 k-points): 12 s on 16 vCPUs (AMD EPYC).", "Our DFT code, DD-RSH-CAM's screened stand-in single point with band energies (5 atoms, 128 k-points, bands at 2 k-points): 19 s on 16 vCPUs (AMD EPYC).", "Our DFT code, r²SCAN single point, 2 runs (5 atoms): 6 s (128 k-points) and 8 s (9×9×9 k-mesh) on 4 vCPUs (AMD EPYC).", "Our DFT code, HSE06 single point with band energies (5 atoms, 128 k-points, bands at 2 k-points): 14 s on 16 vCPUs (AMD EPYC).", "Our DFT code, r²SCAN single point with band energies (5 atoms, 250 k-points, bands at 4 k-points): 6 s on 4 vCPUs (AMD EPYC).", "Our DFT code, r²SCAN DFPT Γ-point phonons, permittivity and Born charges with their ground state (5 atoms, 128 k-points, further k-points of its own for the field's response): 19 s on 4 vCPUs (AMD EPYC).", "pydefect, finite-size charge corrections, 55 runs: 1 to 4 s each on 4 vCPUs, summing to 2.1 min.", "Its runs, timed or not, include those on the perfect crystal, and the semilocal search for the defect's structures."]}}